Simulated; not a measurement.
{"step": "Ir(C2H4)2(acac)* → Ir(C2H4)2* + acac*", "covered_by": "B*, 37 in the cell, or 23.0 a nm²", "abbreviations": {"acac": "acetylacetonate, C5H7O2"}, "face": "Ir(111)", "about": "Part of a network of reactions for the thermal atomic layer deposition of Ir on itself. The slab was cut from the crystal at rev-vdW-DF2's lattice (a = 3.859 Å), and is 11.1 Å thick, with its lowest 67% of atoms held. In rev-vdW-DF2's tests of this slab with Cl, CO and an adatom, a finer k-mesh than the energies' moved an energy of adsorption by up to 0.02 eV (1.0%), a wider cell (where the site was the same) by 0.05 eV (2.3%), and more held layers by 0.06 eV (2.9%), where the percentages are of those energies' mean size.", "method": "Plane-wave PAW DFT in our DFT code. rev-vdW-DF2 made the structures and vibrations, from starts that learned potentials proposed, and r²SCAN+rVV10, optB88-vdW and RPBE are single points on those structures. optB88-vdW is close kin to rev-vdW-DF2, so their agreement shows little. RPBE has no dispersion, so it binds large fragments too weakly, to the slab and to each other. A star marks what is adsorbed. Energies are electronic, with no zero-point energy unless they say so. PET-MAD ran with D3 dispersion. The slab is Ir150, with its lowest 100 atoms held, in a cell of 1.61 nm² by 30 Å, with a dipole correction. Its k-mesh is 2×2 shifted for structures and 3×3 shifted for energies, which are extrapolated from a Gaussian smearing of 0.2 eV. Each energy had a search for lower electronic states. rev-vdW-DF2's also tested for a magnet, and the other methods have spin only where it found one. In a bond or a structure the slab's atoms are marked (s) and the layer's (l), and z is from the slab's highest atom under the layer alone. Atoms count as bonded within 1.22 times the sum of their covalent radii plus 0.1 Å, and hollows of different stacking aren't told apart. Wavenumbers are with the slab held still, so by the reduced mass the stretch of a bond to one of its atoms is too low, by up to about half where that atom is much the lighter. The layer is held still too, so the stretch of a heavy atom's bond to one of its light atoms can be several times too low. The layer serves as the surface. Its atoms stay near their places in the lowest arrangement found in which all touch the slab, and none of the slab's moves by over about 1.8 Å. Each energy is taken against that layer alone. Whatever the equation names is added to the whole layer. Whether such a layer would form, or last at a process's temperature, isn't tested here. Each reactant and product is at its lowest found, in a cell of its own with the whole layer.", "the_layer_alone_in_rev-vdW-DF2": {"copies_by_their_bonds": {"B to 2 Ir": 13, "B to 3 Ir": 13, "B to 1 Ir": 10, "no bond to the slab": 1}, "contacts_of_bonding_length_between_copies": {"B–B": 57}}, "search": "The learned potential PET-MAD began 32 scans, and refined the lowest. DFT tried 2 of its lowest paths, and a lower one may exist. Moves between sites are taken to be faster than the step.", "known_errors": ["Against 15 barriers of small molecules on Ru, Rh, Ir and NiAl, derived from measurements (three are those of functionals that match molecular beams, one of them RPBE), the mean absolute error was 0.41 eV (46% of the mean size) in rev-vdW-DF2, 0.50 (55%) in r²SCAN+rVV10, 0.35 (39%) in optB88-vdW and 0.16 (18%) in RPBE. On average rev-vdW-DF2 put the 7 from the gas 0.56 eV (77%) too low, the 5 splittings on the surface 0.29 eV (31%) too low and the 3 recombinations 0.28 eV (22%) too high. In rev-vdW-DF2, 29 differences between them of over 0.2 eV (0.87 on average) were 58% off, and 86% had the right sign. So rev-vdW-DF2 missed our pass mark (0.2 eV and 25%, with differences under 50% off and 85% right in sign). RPBE met it. Trends between faces are barely tested. No measured case had a halogen, a precursor or a large ligand, or was on Mo or a silicide.", "In all 26 whole reactions that were checked against tabulated enthalpies (of metal halides, carbonyls and RuO₄), all four methods put the way from the gaseous precursor to the film too far uphill, by a mean 1.6 to 1.9 eV a molecule (47% to 57% of the mean size). Their spread doesn't show this error, and how it's shared among the steps is unknown.", "That check is of clean faces. Among spectators only two values were checked, water's binding among O on Ru and CO's barrier to burning among O on Rh (with 0.44 of a layer, against the measured 0.5), and the mean absolute error was 0.18 eV (20% of the mean size) in rev-vdW-DF2, 0.33 (37%) in r²SCAN+rVV10, 0.18 (21%) in optB88-vdW and 0.27 (30%) in RPBE. These are too few for a pass.", "A lower arrangement may exist. A fragment that is no step's reactant has seldom had such a start.", "Of 161 random states and tops on covered faces, a search twice as long from another seed found one lower by over 0.1 eV for 29 (18%), by 1.12 eV at most, and only a higher one for 25. It found one for 1 of the 2 that had none.", "In 14 random cases with no spin in the narrower cells, VASP's r²SCAN+rVV10 gave the saddles' heights over their two ends within 0.008 eV of this program's on average (1.0% of their mean size), and 0.04 eV at worst."], "outcome": "The top is a saddle that was converged on DFT's forces, with a negative curvature along its mode. DFT relaxations from its two sides gave the structures before and after it. Those could stop at 0.05 eV/Å, so either may be a shelf and no true minimum. The saddle's mode hardly changes the reacting Ir–O distance, so it's mainly another motion, such as a turn, a slide or an approach to the slab.", "top_above_the_reactants_eV": {"covered": {"rev-vdW-DF2": 0.64, "r²SCAN+rVV10": 0.62, "optB88-vdW": 0.68, "RPBE": 0.34, "range": "0.34 eV, 60% of their mean size (0.06 eV without RPBE)"}}, "top_above_the_free_molecule_eV": {"covered": {"rev-vdW-DF2": -2.07, "r²SCAN+rVV10": -2.32, "optB88-vdW": -2.07, "RPBE": -0.15, "range": "2.17 eV, 131% of their mean size (0.25 eV without RPBE)", "signs": "agree"}, "clean": {"rev-vdW-DF2": -2.04, "r²SCAN+rVV10": -2.59, "optB88-vdW": -2.02, "RPBE": 0.65}}, "rise_of_the_top_from_the_clean_face_eV": {"rev-vdW-DF2": -0.03, "r²SCAN+rVV10": 0.27, "optB88-vdW": -0.04, "RPBE": -0.8, "range": "1.07 eV, 375% of their mean size (0.31 eV without RPBE)", "signs": "differ"}, "rates": {"about": "By transition-state theory, at kT/h over the highest in free energy of the top and the two sides, with no tunnelling, diffusion or count of equivalent paths. Where two fragments meet, a constant is per site, and is to be multiplied by both coverages. The adsorbate's atoms vibrate harmonically on a rigid slab, with imaginary modes and those under 50 cm⁻¹ raised to that, which understates the entropy of what is loosely bound. They leave out the layer's own vibrations and the entropy of its arrangements. The products apart have no energy here, so no rise to them is counted.", "°C": [200, 300, 400], "forward": {"rev-vdW-DF2_zero_point_change_to_the_top_eV": -0.04, "rev-vdW-DF2_prefactor_over_the_top_at_300_°C_per_s": "3.1e+13", "log10_rate_constant_per_s": {"rev-vdW-DF2": [7.0, 8.2, 9.1], "r²SCAN+rVV10": [7.3, 8.5, 9.3], "optB88-vdW": [6.6, 7.9, 8.8], "RPBE": [10.3, 10.9, 11.3], "range": [3.7, 3.0, 2.5], "range_without_RPBE": [0.7, 0.6, 0.5]}}, "from_the_gas": {"about": "Of an ideal gas that is trapped at every collision, and then either leaves or takes this step, on 15 sites a nm².", "collisions_per_site_and_s_at_10_Pa": [4300.0, 3900.0, 3600.0], "log10_chance_per_collision": {"rev-vdW-DF2": [0.0, 0.0, 0.0], "r²SCAN+rVV10": [0.0, 0.0, 0.0], "optB88-vdW": [0.0, 0.0, 0.0], "RPBE": [-5.1, -5.2, -5.3], "range": [5.1, 5.2, 5.3], "range_without_RPBE": [0.0, 0.0, 0.0]}}}, "in_rev-vdW-DF2": {"apart": {"Ir(C2H4)2(acac)*": "Ir to 2 B; C to 1 B"}, "along_the_path": {"before": {"eV_against_the_top_on_the_structures_mesh": -0.1, "parting_Ir1–O27_Å": 2.31, "bonded": "Ir to 2 B; C to 1 B"}, "top": {"eV_against_the_top_on_the_structures_mesh": 0.0, "parting_Ir1–O27_Å": 2.45, "bonded": "Ir to 2 B; C to 1 B"}, "after": {"eV_against_the_top_on_the_structures_mesh": -0.33, "parting_Ir1–O27_Å": 2.74, "bonded": "Ir to 3 B; C to 1 B"}}, "at_the_top": {"bonds_to_the_slab_Å": {"Ir1–B(l)": [2.08, 2.26], "C20–B(l)": [1.64]}, "own_bonds_Å": {"Ir1–C2": 2.1, "Ir1–C5": 2.12, "C2–C5": 1.43, "Ir1–C8": 2.11, "Ir1–C11": 2.17, "C8–C11": 1.43, "C14–C18": 1.51, "C18–O19": 1.23, "C18–C20": 1.51, "C20–C22": 1.5, "C22–C23": 1.51, "C22–O27": 1.24}, "bader_charge_e": -0.12, "bader_charges_e": {"Ir1": 0.47, "C2": -0.07, "C5": -0.08, "C8": -0.08, "C11": -0.12, "C14": -0.01, "C18": 0.96, "O19": -1.12, "C20": -0.49, "C22": 0.92, "C23": -0.01, "O27": -1.11}, "work_function_eV": {"the_layer_alone": 5.33, "with_it": 4.25}, "wavenumbers_cm-1": "34i 38 50 65 81 92 99 108 111 116 117 134 145 152 166 192 215 224 263 313 362 402 460 474 508 515 524 558 630 703 740 801 807 818 831 867 874 890 941 953 964 990 995 997 1009 1013 1062 1135 1174 1175 1178 1182 1190 1317 1331 1339 1403 1404 1408 1411 1413 1419 1457 1468 1602 1669 2929 2937 2971 2987 2992 2994 3002 3023 3040 3057 3059 3080 3081 3113 3125", "structure_Å": "Ir1 0.00 0.00 3.57; C2 -0.25 -2.06 3.90; H3 -1.14 -2.47 3.43; H4 0.69 -2.58 3.64; C5 -0.37 -1.37 5.14; H6 0.46 -1.35 5.85; H7 -1.37 -1.28 5.59; C8 -1.94 0.77 3.86; H9 -2.69 -0.01 4.03; H10 -2.20 1.45 3.04; C11 -1.14 1.24 4.94; H12 -1.29 0.87 5.96; H13 -0.70 2.24 4.88; C14 3.08 3.93 5.01; H15 2.26 4.66 5.04; H16 3.49 3.78 6.03; H17 3.90 4.31 4.39; C18 2.58 2.61 4.46; O19 1.39 2.42 4.24; C20 3.66 1.60 4.15; H21 4.61 1.88 4.62; C22 3.36 0.16 4.47; C23 4.57 -0.70 4.72; H24 5.27 -0.60 3.88; H25 4.27 -1.75 4.82; H26 5.10 -0.37 5.63; O27 2.23 -0.34 4.52; B(l) 1.22 0.03 1.89; B(l) -0.45 -0.63 1.45; B(l) 3.82 1.75 2.53"}}, "run_times": ["a search for a fragment's layers with the learned potential PET-MAD (188 atoms): 7,810 s on 16 vCPUs (Intel Xeon).", "anneals by molecular dynamics, and relaxations with a learned potential, and not DFT (187 atoms): 65 s on one shared H100.", "relaxations with a learned potential, and not DFT (187 atoms): 2 s on one shared H100.", "rev-vdW-DF2 relaxation of a slab in our DFT code, 5 runs (187 atoms): 374 to 954 s each on 16 vCPUs (AMD EPYC, Intel Xeon).", "a run of our DFT code that needed more memory, 2 runs (187 atoms): 269 to 346 s each on 16 vCPUs (AMD EPYC).", "rev-vdW-DF2 single point on a slab in our DFT code, with a search for lower electronic states, 3 runs (187 to 214 atoms): 906 to 3,195 s each on 32 vCPUs (AMD EPYC, Intel Xeon).", "a search for a fragment's poses with the learned potential PET-MAD (214 atoms): 4,104 s on 16 vCPUs (AMD EPYC).", "a search for a step's saddles with the learned potential PET-MAD (214 atoms): 10,934 s on 16 vCPUs (Intel Xeon).", "rev-vdW-DF2 search for a saddle and its ends in our DFT code, with the learned potential PET-MAD choosing the steps (214 atoms): 5,863 s on 16 vCPUs (Intel Xeon).", "r²SCAN+rVV10 single point on a slab in our DFT code, with a search for lower electronic states (187 atoms): 2,041 s on 16 vCPUs (Intel Xeon).", "optB88-vdW single point on a slab in our DFT code, with a search for lower electronic states (187 atoms): 286 s on 16 vCPUs (Intel Xeon).", "RPBE single point on a slab in our DFT code, with a search for lower electronic states (187 atoms): 291 s on 16 vCPUs (AMD EPYC).", "rev-vdW-DF2 single point on a slab in our DFT code, with a search for lower electronic states (187 atoms): 121 s on 16 vCPUs (AMD EPYC).", "r²SCAN+rVV10 single point on a slab in our DFT code, with a search for lower electronic states (214 atoms): 784 s on 32 vCPUs (Intel Xeon).", "optB88-vdW single point on a slab in our DFT code, with a search for lower electronic states (214 atoms): 209 s on 32 vCPUs (AMD EPYC).", "RPBE single point on a slab in our DFT code, with a search for lower electronic states (214 atoms): 208 s on 32 vCPUs (Intel Xeon).", "rev-vdW-DF2 force constants of an adsorbate by finite differences in our DFT code, 5 runs (214 atoms): 1,891 to 4,244 s each on 16 vCPUs (AMD EPYC, Intel Xeon)."]}